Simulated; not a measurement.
{"material": "amorphous SiO₂/largely crystalline HfO₂ with an oxide layer of Tm, at 3.6×10¹⁴ cations/cm²", "family": "thinner and thicker dipole layers between amorphous silica and largely crystalline hafnia", "design": {"dopant": "Tm", "codopant": null, "share": 50, "cations": 4}, "added_cations_1e14_per_cm2": {"Tm": 3.63}, "method": "Learned potentials made this structure. NEP89 quenched the two films, and PET-MAD relaxed them, and then, with every mass set to 25 u, melted the middle of the stack at 5000 K, held it at 3200 K for 4.5 ps, cooled it to 1400 K in 9 ps and then to 100 K, and relaxed it. r²SCAN in our DFT code at 500 eV (PAW, Γ point, dipole correction) then relaxed it for up to 12 steps, towards 0.12 eV/Å. Atoms tagged 0 stayed where the potentials put them, and those tagged 2 moved as one body. The undoped stacks' and crystalline oxides' values were calculated beforehand in our DFT code, with the same PAW files. A threshold shift is the vacuum step of a blank, which is the same stack with a layer of HfO₂, less this stack's. The learned potential is poor for open 4f shells, so it melted Lu in place of Tm, and only the DFT relaxation tells the two apart. There Tm is trivalent, with its 4f electrons held in the core, so their levels are left out of the gap. The blank's layer has as many cations as this one. What HSE06 adds to the blank is taken from a blank with eight. No cell was tested for whether bonds still join the silica to the hafnia.", "check_against_measurements": "At this dose the method failed its check. With La, Al and Y, mean shifts from the blank were 0.165 V off, where predicting no shift gives 0.166, though the three came out in the measured order. From the stack with no layer, which wasn't the check's zero, they were 0.05 V off. The measured values were interpolated or scaled from other doses, and the other elements and quantities are unchecked at this one. No measured shift was compared for Tm.", "limits": "There is no silicon channel, gate metal or fixed charge, and the layer was put at the interface by hand. The potentials have no explicit long-range electrostatics. PET-MAD's energies favour large dipoles more than r²SCAN's do, so it probably exaggerates differences between layers. The slab's free faces can set its gap. The melt's height is fixed by an assumed volume for each oxide, which the added thickness mostly repeats.", "note": "This is one small glass. Its step scatters from glass to glass by 0.6 to 1.2 V, depending on the layer, so only the mean of many is a prediction. A state's shares are as our DFT code divides it among the atoms, and another division would give other shares.", "caution": "Some of these results are doubtful; see the notes after them.", "zero_of_the_shifts": "The blank only adds HfO₂ to HfO₂, which should shift nothing, yet its vacuum step lies 0.21 ± 0.05 V from that of the stack with no layer, for an unknown cause. So the zero of these shifts is unsure by about that much, and those from the blank were mostly more negative than the measured ones. This layer's mean shift is negative from the blank and positive from the stack with no layer, so the calculation doesn't show which way it moves a threshold.", "threshold_shift_of_all_cells_V": {"mean": -0.012, "standard_error": 0.068, "cells": 128, "mean_from_the_stack_with_no_layer": 0.201}, "r2SCAN": {"vacuum_step_hafnia_less_silica_eV": -2.281, "slab_gap_eV": 3.747, "highest_filled_state_shares": {"O": 0.94, "Si": 0.03, "Hf": 0.01, "Tm": 0.01}, "lowest_empty_state_shares": {"O": 0.4, "Si": 0.0, "Hf": 0.6, "Tm": 0.0}, "threshold_shift_V": 0.201, "largest_force_left_eV_per_angstrom": 0.161, "dopants": {"Tm": {"effective_coordination_number": 5.78, "oxygen_bond_angstrom": 2.215, "share_of_its_oxygens_on_Si": 0.35, "share_of_its_oxygens_on_Hf": 0.8}}, "Si_O_Si_bridges": 41, "oxygens_on_one_Si": 14, "O_O_bonds": 0}, "structure_from_the_learned_potentials": {"cell_angstrom": [10.5, 10.5, 28.0], "elements": "O O O O O Si O Si O O O O Si O Si O Si O Si O O O O Si O Si Si Si O Si O O O Si O Si Si O Si Si O O Si O O Si O Si O O O O O O O Si Si O O O O Si O O O O O O Si O O Si O Hf O O O O Hf Hf O O Hf O O Hf O O Hf O Hf O O O O O Hf O Hf O O O O O O O Hf O O O Hf Hf Hf O O Hf O Hf Hf O O O Hf Hf Hf O O O O O O Hf Hf Hf O O Hf O O O O O O Hf O O O Tm O Tm O Tm Tm O", "tags": "0001011101010110011000000001011011100000001011011100110001011111101111011222212112112211212122221211222212212112211212122211112221121112111112121111111111", "positions_angstrom": [[1.98, 3.914, 8.03], [7.871, 2.614, 8.148], [5.545, 5.747, 6.652], [5.07, 7.578, 10.27], [4.013, 0.08, 6.072], [10.138, 1.675, 14.344], [5.754, 2.153, 10.3], [0.952, 5.944, 11.55], [9.98, 6.447, 5.27], [8.328, 3.808, 10.596], [4.756, 4.007, 8.42], [4.595, 1.082, 12.484], [0.583, 4.335, 8.76], [6.977, 9.454, 9.999], [2.643, 8.588, 11.925], [0.914, 9.46, 9.01], [7.845, 2.907, 6.533], [1.123, 1.332, 14.914], [2.031, 10.426, 9.653], [8.814, 4.104, 6.012], [8.344, 1.584, 5.698], [6.611, 7.559, 8.329], [1.002, 4.284, 5.616], [5.262, 9.753, 6.688], [1.362, 9.98, 6.496], [8.335, 0.04, 6.22], [10.143, 5.045, 6.111], [10.0, 0.543, 11.324], [5.351, 8.254, 6.064], [7.158, 4.152, 11.675], [2.048, 9.58, 13.016], [2.798, 0.661, 8.324], [9.032, 0.928, 15.324], [7.596, 9.442, 11.504], [3.028, 3.029, 13.55], [9.176, 7.733, 5.909], [5.084, 4.227, 6.85], [10.095, 8.07, 7.205], [2.203, 3.553, 6.442], [0.196, 9.522, 7.561], [6.27, 3.27, 6.282], [4.989, 9.603, 8.275], [5.968, 1.511, 11.861], [9.394, 0.018, 7.475], [8.948, 1.308, 10.335], [4.995, 3.57, 9.959], [2.123, 1.965, 6.137], [3.301, 4.076, 12.338], [7.045, 0.34, 12.116], [3.617, 3.58, 10.82], [6.756, 10.362, 6.559], [8.835, 9.25, 5.291], [1.63, 7.4, 11.383], [3.946, 7.85, 12.588], [10.26, 2.956, 8.932], [2.582, 0.539, 6.724], [6.294, 7.138, 6.782], [3.01, 9.523, 10.572], [7.734, 7.048, 6.101], [4.445, 5.071, 12.956], [9.865, 3.294, 14.368], [8.876, 1.149, 16.952], [10.038, 1.211, 12.8], [8.86, 7.746, 19.037], [1.026, 0.746, 10.704], [10.331, 5.324, 7.713], [5.939, 4.745, 10.697], [0.688, 5.212, 10.116], [8.783, 2.662, 9.501], [6.704, 2.848, 12.544], [3.7, 4.014, 6.034], [5.826, 8.596, 9.272], [7.335, 1.745, 17.174], [1.781, 7.406, 21.202], [5.279, 0.722, 22.73], [0.031, 1.036, 20.903], [5.278, 3.53, 22.668], [1.792, 2.414, 19.001], [8.782, 2.155, 21.197], [5.494, 6.831, 12.024], [10.249, 5.947, 12.638], [1.779, 0.723, 22.725], [3.533, 3.846, 18.648], [9.01, 10.218, 17.804], [5.282, 8.783, 22.676], [5.282, 7.407, 21.206], [7.061, 7.425, 17.156], [1.772, 10.032, 18.085], [3.532, 10.071, 22.301], [3.564, 5.221, 17.099], [0.033, 10.073, 22.299], [5.487, 5.872, 15.333], [3.53, 1.037, 20.91], [8.781, 5.97, 22.727], [5.276, 5.969, 22.73], [7.035, 8.815, 20.725], [10.442, 5.174, 14.461], [0.031, 6.289, 20.908], [5.156, 1.555, 16.788], [5.233, 7.751, 19.067], [1.779, 5.969, 22.723], [3.53, 6.29, 20.907], [1.777, 3.53, 22.662], [7.03, 6.29, 20.914], [3.785, 0.572, 15.744], [3.524, 3.559, 20.712], [0.028, 4.819, 22.292], [5.274, 2.411, 18.839], [0.03, 8.81, 20.722], [8.785, 4.941, 18.895], [0.074, 8.861, 18.557], [3.527, 4.82, 22.294], [5.28, 2.155, 21.201], [8.761, 2.437, 19.172], [1.935, 4.914, 12.322], [7.032, 10.073, 22.306], [5.407, 4.95, 18.76], [1.78, 2.154, 21.194], [8.789, 6.241, 17.342], [1.784, 8.781, 22.671], [8.779, 3.531, 22.666], [0.026, 3.561, 20.709], [5.267, 6.438, 17.394], [7.122, 3.56, 18.606], [1.732, 6.252, 17.26], [3.452, 2.736, 16.945], [7.029, 3.564, 20.715], [7.031, 1.04, 20.916], [8.782, 8.782, 22.679], [5.139, 10.222, 17.986], [10.495, 4.956, 16.972], [7.029, 4.82, 22.298], [10.474, 3.649, 18.616], [3.558, 9.006, 18.538], [8.716, 5.849, 15.206], [8.786, 0.724, 22.727], [6.934, 4.658, 14.891], [0.039, 7.542, 17.051], [5.645, 3.118, 15.415], [7.23, 5.285, 12.834], [1.776, 5.614, 15.237], [3.539, 8.813, 20.72], [10.234, 2.072, 17.234], [8.782, 7.409, 21.207], [7.317, 4.688, 16.91], [7.007, 8.128, 12.253], [3.533, 7.669, 17.094], [1.826, 1.314, 16.941], [1.739, 4.926, 18.794], [3.759, 4.43, 15.084], [9.242, 9.588, 11.475], [2.988, 0.78, 13.752], [7.035, 9.067, 18.537], [1.753, 7.658, 19.053]]}, "structure_after_r2SCAN": {"cell_angstrom": [10.5, 10.5, 28.0], "elements": "O O O O O Si O Si O O O O Si O Si O Si O Si O O O O Si O Si Si Si O Si O O O Si O Si Si O Si Si O O Si O O Si O Si O O O O O O O Si Si O O O O Si O O O O O O Si O O Si O Hf O O O O Hf Hf O O Hf O O Hf O O Hf O Hf O O O O O Hf O Hf O O O O O O O Hf O O O Hf Hf Hf O O Hf O Hf Hf O O O Hf Hf Hf O O O O O O Hf Hf Hf O O Hf O O O O O O Hf O O O Tm O Tm O Tm Tm O", "tags": "0001011101010110011000000001011011100000001011011100110001011111101111011222212112112211212122221211222212212112211212122211112221121112111112121111111111", "positions_angstrom": [[1.98, 3.914, 8.03], [7.871, 2.614, 8.148], [5.545, 5.747, 6.652], [5.124, 7.721, 10.35], [4.013, 0.08, 6.072], [10.199, 2.128, 14.127], [5.68, 2.169, 10.276], [1.002, 6.13, 11.414], [9.98, 6.447, 5.27], [8.366, 3.917, 10.506], [4.756, 4.007, 8.42], [4.674, 1.216, 12.538], [0.583, 4.335, 8.76], [7.076, 9.489, 9.975], [2.696, 8.786, 11.931], [0.914, 9.46, 9.01], [7.845, 2.907, 6.533], [1.156, 1.718, 14.715], [2.012, 10.478, 9.625], [8.814, 4.104, 6.012], [8.344, 1.584, 5.698], [6.611, 7.559, 8.329], [1.002, 4.284, 5.616], [5.262, 9.753, 6.688], [1.362, 9.98, 6.496], [8.335, 0.04, 6.22], [10.143, 5.045, 6.111], [10.012, 0.688, 11.269], [5.351, 8.254, 6.064], [7.155, 4.279, 11.518], [1.952, 9.767, 12.95], [2.798, 0.661, 8.324], [9.067, 1.504, 15.14], [7.667, 9.576, 11.493], [3.161, 3.29, 13.521], [9.176, 7.733, 5.909], [5.084, 4.227, 6.85], [10.095, 8.07, 7.205], [2.203, 3.553, 6.442], [0.196, 9.522, 7.561], [6.27, 3.27, 6.282], [4.989, 9.603, 8.275], [6.012, 1.635, 11.833], [9.394, 0.018, 7.475], [8.899, 1.347, 10.28], [4.946, 3.594, 9.943], [2.123, 1.965, 6.137], [3.216, 4.258, 12.232], [7.09, 0.474, 12.07], [3.533, 3.661, 10.764], [6.756, 10.362, 6.559], [8.835, 9.25, 5.291], [1.922, 7.453, 11.31], [4.036, 8.272, 12.714], [10.26, 2.956, 8.932], [2.582, 0.539, 6.724], [6.294, 7.138, 6.782], [3.045, 9.687, 10.574], [7.734, 7.048, 6.101], [4.301, 5.402, 12.671], [9.992, 3.757, 14.112], [9.026, 1.88, 16.74], [10.054, 1.556, 12.638], [9.058, 8.448, 18.662], [1.017, 0.856, 10.617], [10.331, 5.324, 7.713], [5.915, 4.76, 10.576], [0.753, 5.31, 10.042], [8.774, 2.71, 9.473], [6.753, 2.997, 12.435], [3.7, 4.014, 6.034], [5.89, 8.648, 9.27], [7.495, 2.501, 16.926], [1.974, 8.154, 20.824], [5.471, 1.471, 22.352], [0.223, 1.785, 20.525], [5.47, 4.278, 22.29], [1.961, 3.172, 18.653], [8.974, 2.904, 20.819], [5.497, 7.133, 12.152], [10.275, 6.403, 12.429], [1.971, 1.472, 22.347], [3.714, 4.617, 18.294], [9.21, 10.97, 17.597], [5.475, 9.532, 22.298], [5.474, 8.156, 20.828], [7.272, 8.207, 16.732], [1.949, 10.763, 17.829], [3.724, 10.82, 21.923], [3.811, 5.963, 16.74], [0.225, 10.822, 21.921], [5.658, 6.492, 14.797], [3.723, 1.786, 20.532], [8.974, 6.719, 22.349], [5.469, 6.718, 22.352], [7.227, 9.564, 20.347], [10.638, 5.617, 14.214], [0.223, 7.038, 20.53], [5.294, 2.214, 16.536], [5.429, 8.441, 18.663], [1.972, 6.718, 22.345], [3.723, 7.039, 20.529], [1.97, 4.279, 22.284], [7.223, 7.039, 20.536], [3.821, 1.128, 15.684], [3.717, 4.308, 20.334], [0.221, 5.568, 21.914], [5.428, 3.14, 18.5], [0.223, 9.559, 20.344], [8.968, 5.672, 18.478], [0.289, 9.563, 18.203], [3.719, 5.568, 21.916], [5.472, 2.904, 20.823], [8.949, 3.186, 18.808], [1.752, 4.963, 12.313], [7.224, 10.822, 21.928], [5.556, 5.687, 18.482], [1.972, 2.903, 20.816], [8.979, 6.998, 16.948], [1.976, 9.53, 22.293], [8.972, 4.28, 22.288], [0.218, 4.31, 20.331], [5.534, 7.114, 17.005], [7.274, 4.311, 18.264], [1.96, 6.988, 16.824], [3.624, 3.46, 16.613], [7.221, 4.313, 20.337], [7.223, 1.789, 20.538], [8.975, 9.531, 22.301], [5.395, 10.932, 17.71], [10.671, 5.67, 16.568], [7.221, 5.569, 21.92], [10.655, 4.41, 18.239], [3.764, 9.707, 18.119], [8.88, 6.377, 14.887], [8.978, 1.472, 22.349], [7.138, 5.238, 14.632], [0.244, 8.266, 16.671], [5.852, 3.739, 15.2], [7.267, 5.496, 12.589], [1.986, 6.178, 14.902], [3.732, 9.562, 20.342], [10.383, 2.827, 16.887], [8.974, 8.158, 20.829], [7.286, 5.593, 16.67], [7.085, 8.324, 12.331], [3.743, 8.399, 16.667], [1.983, 2.029, 16.684], [1.92, 5.681, 18.369], [3.929, 4.949, 14.82], [9.313, 9.729, 11.523], [2.987, 0.993, 13.664], [7.246, 9.789, 18.165], [1.973, 8.374, 18.672]]}, "notes_on_the_results": {"known_limit": "Where our DFT code holds a lanthanide's 4f shell in the core, it uses pslibrary's PAW files with an added f projector. That projector was set by agreement with VASP, so a repeat in VASP isn't wholly independent. "}, "run_times": ["melt and quench of 2 cells with the learned potential PET-MAD, 64 runs (154 atoms): 1,906 to 5,126 s each on 4 vCPUs (AMD EPYC, Intel Xeon).", "r²SCAN relaxation in our DFT code, 128 runs (154 atoms): 114 to 823 s each on 16 vCPUs (AMD EPYC, Intel Xeon).", "HSE06 single point in our DFT code, 4 runs (154 atoms): 477 to 564 s each on 16 vCPUs (AMD EPYC)."]}